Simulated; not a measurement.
{"formula": "P2Te2O9", "space_group": "Cc", "property": "quasiparticle band gap", "method": {"name": "G₀W₀ from r²SCAN, without phonons or spin–orbit coupling, but for the values that name the coupling", "program": "dft", "known_error": "In our tests on 25 oxides such as SnO₂, CaO and LaAlO₃, G₀W₀ from r²SCAN missed 12 measured band gaps by 0.4 eV on average, either way, and lay 0.3 above 13 edges of absorption."}, "notes": ["For the gap with spin–orbit coupling, each band edge is moved as the coupling moves it in r²SCAN.", "Excitons absorb light below this gap: by some tens of meV in a covalent semiconductor, by up to several tenths of an eV in an oxide, and by 1 to 4 eV where molecular ions or separate groups, such as NO₂⁻ or VO₄³⁻, hold them.", "The DFT code gives the quasiparticle levels, and our own scripts extrapolate them in plane waves and k-points and interpolate them onto a denser mesh of k-points.", "Coordinates of k are in the reciprocal axes of the conventional cell."], "structure": {"cell": {"a": 5.373, "b": 13.675, "c": 9.606, "beta": 103.4}, "sites": [["P", "4a", 0, 0.0971, 0], ["P", "4a", 0.0588, 0.1832, 0.5913], ["Te", "4a", 0.0252, 0.4697, 0.0574], ["Te", "4a", 0.256, 0.2104, 0.2947], ["O", "4a", 0.0051, 0.2039, 0.9519], ["O", "4a", 0.0103, 0.1909, 0.4268], ["O", "4a", 0.0411, 0.2831, 0.6618], ["O", "4a", 0.0736, 0.0934, 0.1651], ["O", "4a", 0.1932, 0.0352, 0.9415], ["O", "4a", 0.2297, 0.4455, 0.4416], ["O", "4a", 0.3296, 0.1407, 0.6469], ["O", "4a", 0.3566, 0.3842, 0.1314], ["O", "4a", 0.4754, 0.1082, 0.3872]], "relaxed_in": "r²SCAN", "starting_structure": "a measured one from the Crystallography Open Database"}, "values": {"band_gap_eV": 6.03, "gap_type": "direct, or nearly so", "valence_top_at": "zone-boundary point k = (0, 1, 0)", "conduction_bottom_at": "zone-boundary point k = (0, 1, 0)", "least_direct_gap_eV": 6.03, "numerical_error_eV": 0.07, "quasiparticle_weight_at_valence_top": 0.79, "quasiparticle_weight_at_conduction_bottom": 0.83, "gap_between_the_same_states_in_r²SCAN_eV": 4.23, "gap_between_the_same_states_with_bare_exchange_eV": 12.6, "band_gap_with_spin_orbit_eV": 5.89, "gap_type_with_spin_orbit": "indirect, but nearly direct", "conduction_bottom_with_spin_orbit_at": "near k = (0.1, 0.98, 0.31)", "least_direct_gap_with_spin_orbit_eV": 5.91}, "measured": ["Measured: band gap 4.3 eV."], "ground_state": {"method": "r²SCAN", "program": "dft", "energy_above_hull_meV_per_atom": 0, "band_gap_eV": 4.22, "band_gap_with_spin_orbit_eV": 4.08, "magnetic_order": "none"}, "notes_on_the_results": {"notes": ["Other k-points, in another valley or along a flat band, lie so near an edge in energy that whether the gap is direct is too close to tell. Taken at face value, the conduction band is 0.01 eV higher at a point near k = (0.14, 0.92, 0.22) than at the zone-boundary point k = (0, 1, 0).", "On 24 k-points, with the screening and the empty bands cut off at 100 eV, G₀W₀'s gap is an unconverged 5.72 eV. Extrapolating the mesh, from 10 and 24 points, changes that by +0.01 eV. Extrapolating the basis, by runs with harder PAW files and cutoffs of up to 260 eV on a coarser mesh, and by a remainder that is fitted to higher cutoffs in small cells, changes it by +0.30 eV. The numerical error is about ±0.07 eV, mostly from the basis."]}, "run_times": {"this_property": ["G₀W₀@r²SCAN quasiparticle energies with their ground state, 3 runs (26 atoms): from 28 s (10 k-points, 876 bands, 100 eV screening cutoff) to 90 s (24 k-points, 876 bands, 100 eV screening cutoff) on 16 vCPUs (AMD EPYC), summing to 2.5 min.", "G₀W₀@r²SCAN quasiparticle energies with their ground state, 2 runs (26 atoms, 4 k-points): 42 s (876 bands, 100 eV screening cutoff) and 66 s (935 bands, 105 eV screening cutoff) on 4 vCPUs.", "G₀W₀@r²SCAN quasiparticle energies with their ground state (26 atoms, 4 k-points, 3,364 bands, 260 eV screening cutoff): 45 s on 60 vCPUs (Intel Xeon).", "r²SCAN single point with band energies, 2 runs (26 atoms, 30 k-points): 23 s (bands at 10 k-points) and 26 s (bands at 2 k-points) on 4 vCPUs (Intel Xeon).", "r²SCAN+SOC single point with band energies (26 atoms, 30 k-points, with a search for the band edges over many further k-points): 4 s on one H100 GPU.", "Together these used 96 vCPU-minutes and 4 s of an H100."]}}